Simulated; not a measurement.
{"formula": "Ba2Sn2S5", "space_group": "C2/m", "property": "plasma frequency and Fermi velocity", "method": {"name": "r²SCAN+rVV10", "program": "The DFT code and BoltzTraP2 26.3.1", "known_error": "In our tests on 28 metals, its plasma frequencies missed the measured ones by 13% in the median and were mostly too high, most of all in the magnets Fe and FeSn, at 1.7 and 2.6 times the measured."}, "notes": ["BoltzTraP2 interpolated the bands from 637 irreducible k-points. The sums over the Fermi surface are at 300 K, without spin–orbit coupling. The plasma frequency is Drude's, unscreened. All electrons are taken to have one mean free path λ, which isn't calculated. Correlations that make electrons heavier are left out."], "caution": "Some of these results are doubtful; see the notes after them.", "structure": {"cell": {"a": 14.063, "b": 5.562, "c": 7.125, "beta": 114.45}, "sites": [["Ba", "4i", 0.3924, 0, 0.6873], ["Sn", "4i", 0.1513, 0, 0.8757], ["S", "2a", 0, 0, 0], ["S", "4i", 0.1514, 0, 0.5348], ["S", "4i", 0.3473, 0, 0.1098]], "relaxed_in": "r²SCAN+rVV10", "starting_structure": "a calculated one from the Alexandria database"}, "values": {"plasma_frequency_eV": 0.31, "rms_fermi_velocity_1e5_m_per_s": 1.82, "resistivity_times_mean_free_path_1e-16_ohm_m2": null, "lowest_plasma_frequency_eV": 0.16, "highest_plasma_frequency_eV": 0.44, "resistivity_times_mean_free_path_along_best_axis_1e-16_ohm_m2": 617, "resistivity_times_mean_free_path_along_worst_axis_1e-16_ohm_m2": null}, "ground_state": {"method": "r²SCAN+rVV10", "program": "dft", "energy_above_hull_meV_per_atom": 115, "magnetic_order": "none"}, "notes_on_the_results": {"notes": ["The plasma frequency is 0.44 eV along b, 0.27 at 4° from a and 0.16 at 4° from the normal to the ab plane, with a root mean square of 0.31. On their own k-mesh, these sums have 0.031 states per eV and atom at the Fermi level.", "The resistivity times λ is 617 × 10⁻¹⁶ Ω m² along b, 1200 at 3° from a and 2600 at 3° from the normal to the ab plane, with a harmonic mean of 1000. A product of over 999 isn't given as a value, since it is only rough, and the k-mesh's noise can make it far too low.", "A plasma frequency under 0.2 eV may be mostly the k-mesh's noise.", "In this method it has few carriers, whose number rests on a slight overlap of the bands, so these figures are only rough.", "The remaining notes are on the crystal's structure and ground state.", "The ground state's bands, in r²SCAN+rVV10, touch or overlap only slightly, and that functional can close a real gap."]}, "run_times": {"this_property": ["r²SCAN+rVV10 single point with band energies, 5 runs (9 atoms, 100 k-points): from 8 s (bands at 88 k-points) to 19 s (bands at 637 k-points) on 16 vCPUs (AMD EPYC), summing to 62 s.", "BoltzTraP2, band interpolation and Boltzmann transport, 3 runs (9 atoms, 2 bands): from 3 s (88 irreducible k-points) to 5 s (637 irreducible k-points) on 4 vCPUs (AMD EPYC), summing to 11 s.", "Together these used 17 vCPU-minutes."]}}